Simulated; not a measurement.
{"formula": "Tl2MgPu3O12", "space_group": "P-1", "property": "magnetic ordering temperature, exchange couplings and magnons", "method": {"name": "r²SCAN+U (U = 1 eV on Pu) fit to collinear orders' energies, with a classical Monte Carlo", "program": "The DFT code and UppASD 6.0.2", "known_error": "Our tests had too few crystals with such spins to give its error."}, "notes": ["These values belong to the calculated collinear order, which may well not be the real one, and another order would have others.", "The couplings are from the energies of collinear orders, with the relaxed crystal held. 26 runs were made, in cells of up to 36 atoms. The k-meshes have 18 to 36 points.", "The Curie–Weiss temperature is much rougher than an ordering temperature, and can have the wrong sign where couplings compete.", "With a U the couplings and magnons may still be too strong. Classical spins order too low, which can hide that in the temperature.", "An element's sites are numbered as they come in the structure.", "The remaining notes are on the crystal's structure and ground state.", "With spin–orbit coupling a gap in r²SCAN+U is usually too narrow, so it needn't be nearer the real one than the gap without.", "r²SCAN+U can choose the wrong magnetic order, or give one to a crystal that really has none.", "With a U, an order of the f orbitals can distort a crystal far more than it really does."], "caution": "The crystal's structure or ground state is in some doubt; see the notes after the results.", "values": {"curie_temperature_K": null}, "structure": {"cell": {"a": 7.292, "b": 7.367, "c": 7.418, "alpha": 64.63, "beta": 64.71, "gamma": 65}, "sites": [["Tl", "2i", 0.4891, 0.3632, 0.3028], ["Mg", "1a", 0, 0, 0], ["Pu", "1b", 0, 0, 0.5], ["Pu", "1c", 0, 0.5, 0], ["Pu", "1d", 0.5, 0, 0], ["O", "2i", 0.0521, 0.0614, 0.6849], ["O", "2i", 0.0679, 0.6599, 0.7038], ["O", "2i", 0.0685, 0.6858, 0.0501], ["O", "2i", 0.2995, 0.9329, 0.3498], ["O", "2i", 0.3194, 0.947, 0.9275], ["O", "2i", 0.3412, 0.32, 0.9378]], "relaxed_in": "r²SCAN+U (U = 1 eV on Pu)", "starting_structure": "a calculated one from the Alexandria database"}, "ground_state": {"method": "r²SCAN+U", "program": "dft", "energy_above_hull_meV_per_atom": 200, "magnetic_order": "ferrimagnetic", "kind_of_order_is_decided_in_this_method": false}, "notes_on_the_results": {"notes": ["Because of the f moments of Pu, none of the figures below is given as a value.", "They are fitted to E = −Σ J e·e over pairs of unit vectors, so a positive J favours parallel spins. There are 7 couplings, out to 6.8 Å, which take in those of longer bonds. Of the couplings, 1 is too small to tell from none, and taken as none. The fit misses the energies by 0.17 meV per spin, where those energies span 5.5 meV per spin. So large a misfit could hide weak couplings that matter, so the results are rough. The spins are Pu3 2.0, Pu2 1.0 and Pu1 1.0 μB, by the orders' net moments. Spin–orbit coupling is left out, and the functional describes the f moments of Pu badly, so what follows may be far from the truth.", "The chief couplings in meV, each with the first atom's number of such neighbours and how their spins lie: Pu3–Pu1 +0.90 (2 at 3.94 Å, opposed), −0.15 (2 at 6.21 Å, opposed); Pu3–Pu2 +1.31 (2 at 3.94 Å, parallel), −0.16 (2 at 6.18 Å, parallel); Pu2–Pu1 −2.43 (2 at 3.95 Å, opposed), −0.19 (2 at 6.81 Å, opposed).", "All of one atom's couplings add up to: Pu3 +0.82, Pu2 +7.55, Pu1 +3.75 meV. In such a sum each counts as positive where it favours this order. In the model, parallel spins lie 2.5 meV per spin above this order, with the structure held.", "Cooled in UppASD, the model ends in a spiral or canted state, 0.03 meV per spin below this order. That gain is 1.5% of the cooled state's energy. In that state the Pu3–Pu1 pairs at 3.94 Å that are opposed in this order have a mean cosine of −0.63, and the Pu3–Pu2 pairs at 6.18 Å that are parallel in this order have a mean cosine of −0.28. The gain is under twice what the fit misses its own energies by, so it doesn't show which state is really lower.", "In a classical Monte Carlo (UppASD) the cooled state orders at 5.7 K, against 21 K in mean field. That state isn't the collinear order that was calculated. The Curie–Weiss temperature is +3.1 K for these classical spins. In a ferrimagnet the Curie–Weiss temperature describes only the susceptibility far above the transition, and says little about the transition itself.", "With the same couplings, quantum spins that all had one S would have mean-field and Curie–Weiss temperatures (S + 1)/S times as large as these classical ones. But the model's moments differ in size, and if the real spins do too, no such factor holds.", "The remaining notes are on the crystal's structure and ground state.", "The crystal's relaxation moved far from the starting structure.", "The crystal's relaxation began in space group R-3m with 18 atoms in the primitive cell, and didn't keep that symmetry.", "The ground state's moments on plutonium are the spins alone, without the orbital moments that spin–orbit coupling brings. The real moments on plutonium, and their order, may be quite different, or they may vanish.", "The magnetic order is undecided, since the lowest states are too close to rank with confidence."]}, "run_times": {"this_property": ["r²SCAN+U single point, 26 runs (spin-polarised): from 30 s to 5.6 min (both of those: 36 atoms, 18 k-points) on 16 vCPUs, summing to 45 min.", "UppASD, classical Heisenberg Monte Carlo temperature scan with the model's ground state (3 spins and 12 couplings per cell, supercells of some thousands of spins): 38 s on 16 vCPUs (AMD EPYC).", "Together these used 12 vCPU-hours."]}}